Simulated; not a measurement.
{"formula": "Ca6PdPt5", "space_group": "Cmmm", "property": "electric field gradients and quadrupole couplings", "method": {"name": "r²SCAN", "program": "dft", "known_error": "In our tests on 74 crystals, 83 quadrupole couplings of various elements lay typically 10% from the measured ones, and within 25% four times in five, though small ones can be far off."}, "notes": ["Spin–orbit coupling is left out, which can move the gradients at and beside Pt. In our tests it moved some heavy elements' by next to nothing, and Bi's in Bi₂Se₃ by over half."], "caution": "Some of these results are doubtful; see the notes after them.", "values": {"sites": null}, "structure": {"cell": {"a": 4.902, "b": 14.711, "c": 6.959}, "sites": [["Ca", "4k", 0, 0, 0.2544], ["Ca", "8n", 0, 0.3316, 0.2518], ["Pd", "2b", 0.5, 0, 0], ["Pt", "2c", 0.5, 0, 0.5], ["Pt", "4i", 0, 0.1635, 0], ["Pt", "4j", 0, 0.1665, 0.5]], "relaxed_in": "r²SCAN", "starting_structure": "a calculated one from the Alexandria database"}, "ground_state": {"method": "r²SCAN", "program": "dft", "energy_above_hull_meV_per_atom": 39, "magnetic_order": "none"}, "notes_on_the_results": {"notes": ["The gradients are for atoms at rest. Vzz is the tensor's principal value of largest size, in 10²¹ V/m², and η its asymmetry. A site's number counts its element's sites in the structure's order. None is given as a value, since a gradient at Pt didn't settle.", "At Pt1, Vzz = −1.34 along b and η = 0.25. A coarser mesh of k-points changes it by 22%.", "The gradient at Pt2 didn't settle, since its Vzz of about −0.24 changes by 0.29 on a coarser mesh of k-points.", "The gradient at Pt3 didn't settle, since its Vzz of about −0.77 changes by 0.36 on a coarser mesh of k-points.", "By Löwdin's projections, Pt1's d orbitals hold 9.22 electrons, and dxy + dx²−y² − (dxz + dyz)/2 − dz² is −0.01, with z along the axis of Vzz. These counts move charge from anions to cations, so they compare only between sites with like neighbours, and to about 0.03 electron. A positive imbalance makes Vzz more positive, but uneven p orbitals, which aren't counted, often outweigh it.", "Vzz at other sites: Ca1 +0.39 (with η = 0.84, so of unsure sign), Ca2 +0.31, Pd +0.53. Vzz at Pd is unsure, since it changes much with the k-points.", "At another element's site that isn't called unsure, a coarser mesh of k-points may change the gradient by up to a quarter, or by 0.04 × 10²¹ V/m² where it is small."]}, "run_times": {"this_property": ["r²SCAN single point with electric field gradients, 2 runs (12 atoms, 800 eV cutoff): 26 s (360 k-points) and 44 s (756 k-points) on 16 vCPUs (AMD EPYC).", "r²SCAN single point (12 atoms, 360 k-points): 13 s on 16 vCPUs (AMD EPYC).", "Together these used 22 vCPU-minutes."]}}